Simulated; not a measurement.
{"formula": "C13H22O", "space_group": "P-1", "property": "Bader charges", "method": {"name": "r²SCAN+rVV10, with Bader's analysis of the density", "program": "our DFT code", "known_error": "In our tests on over 100 crystals, our DFT code's and VASP's mean charges of an element differed by 0.01 e in the median, and by about 0.3 e at most, in perchlorates, where our DFT code's match a calculation with all the electrons."}, "notes": ["Sites are numbered by element in the order of the structure's list, and are given only where an element's atoms differ by 0.05 e or more.", "A Bader charge is not an oxidation state: in a salt it's usually smaller, and in an alloy it also counts how the atoms share the space.", "Our own script averages the atoms' charges, and gives any maximum of the density on a bond between two like atoms of a non-metal or metalloid to those atoms.", "The remaining notes are on the crystal's structure and ground state.", "In a crystal of molecules, the gap in r²SCAN+rVV10 was typically 35 to 45% narrower than by G₀W₀ in our tests."], "structure": {"cell": {"a": 6.238, "b": 7.063, "c": 13.783, "alpha": 80.99, "beta": 80.47, "gamma": 82.22}, "sites": [["C", "2i", 0.0096, 0.2621, 0.4338], ["C", "2i", 0.0206, 0.3145, 0.2136], ["C", "2i", 0.0463, 0.6912, 0.1709], ["C", "2i", 0.0655, 0.2626, 0.9229], ["C", "2i", 0.1354, 0.4808, 0.1768], ["C", "2i", 0.1248, 0.2716, 0.7386], ["C", "2i", 0.212, 0.2969, 0.2613], ["C", "2i", 0.228, 0.8199, 0.163], ["C", "2i", 0.235, 0.2542, 0.3698], ["C", "2i", 0.3654, 0.3834, 0.1753], ["C", "2i", 0.3748, 0.392, 0.3993], ["C", "2i", 0.3508, 0.0474, 0.3844], ["C", "2i", 0.4734, 0.2661, 0.094], ["H", "2i", 0.0281, 0.2168, 0.5118], ["H", "2i", 0.0925, 0.8335, 0.5877], ["H", "2i", 0.0498, 0.7129, 0.0101], ["H", "2i", 0.0763, 0.5922, 0.5731], ["H", "2i", 0.05, 0.3005, 0.6707], ["H", "2i", 0.1352, 0.1113, 0.9314], ["H", "2i", 0.156, 0.9698, 0.161], ["H", "2i", 0.1974, 0.353, 0.917], ["H", "2i", 0.1936, 0.1203, 0.7474], ["H", "2i", 0.2569, 0.3627, 0.7298], ["H", "2i", 0.3158, 0.7845, 0.227], ["H", "2i", 0.302, 0.542, 0.3865], ["H", "2i", 0.2581, 0.9467, 0.3608], ["H", "2i", 0.3469, 0.807, 0.0961], ["H", "2i", 0.3529, 0.1991, 0.0659], ["H", "2i", 0.363, 0.0027, 0.463], ["H", "2i", 0.387, 0.3564, 0.4785], ["H", "2i", 0.4043, 0.8454, 0.8781], ["H", "2i", 0.4782, 0.4682, 0.1971], ["H", "2i", 0.54, 0.3791, 0.3579], ["H", "2i", 0.5575, 0.3581, 0.0323], ["H", "2i", 0.515, 0.0394, 0.3419], ["O", "2i", 0.1606, 0.7401, 0.776]], "relaxed_in": "r²SCAN+rVV10", "starting_structure": "a measured one from the Crystallography Open Database"}, "values": {"mean_charges_e": {"C": 0.07, "H": 0.01, "O": -1.25}, "charges_of_unlike_sites_e": {"C1": -0.02, "C2": 0.99, "C3": 0.12, "C4": -0.03, "C5": -0.11, "C6": -0.03, "C7": -0.11, "C8": -0.02, "C9": 0.12, "C10": 0.06, "C11": -0.03, "C12": -0.02, "C13": 0.0, "H1": 0.0, "H2": 0.02, "H3": 0.02, "H4": 0.01, "H5": -0.01, "H6": 0.01, "H7": 0.02, "H8": 0.01, "H9": 0.04, "H10": 0.01, "H11": 0.0, "H12": 0.0, "H13": 0.0, "H14": 0.01, "H15": 0.01, "H16": 0.01, "H17": 0.01, "H18": 0.04, "H19": 0.05, "H20": 0.04, "H21": 0.0, "H22": 0.03}, "mean_basin_volumes_Å3": {"C": 8.8, "H": 7.1, "O": 18.9}}, "ground_state": {"method": "r²SCAN+rVV10", "program": "our DFT code", "energy_above_hull_meV_per_atom": 133, "magnetic_order": "none"}, "notes_on_the_results": {"notes": ["The remaining notes are on the crystal's structure and ground state.", "Its volume ends 8% smaller than in the measured structure from which it began. The calculation leaves out thermal and zero-point expansion."]}, "run_times": {"this_property": ["Our DFT code, r²SCAN+rVV10 single point with Bader charges (72 atoms, 72 k-points): 31 s on 16 vCPUs (AMD EPYC)."]}}